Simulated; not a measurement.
{"formula": "Cu6SnWS8", "space_group": "F-43m", "property": "quasiparticle band gap", "method": {"name": "G₀W₀ from r²SCAN with the DFT code's correction for the incomplete basis, without phonons or spin–orbit coupling, but for the values that name the coupling", "program": "The DFT code, with the basis correction from", "known_error": "In our tests on 40 compounds of Cu, G₀W₀ from r²SCAN with the basis correction and the self-energy's diagonal alone missed 26 measured band gaps by 0.3 eV on average (by 14% in the median) and by 0.8 at worst, and was too wide in 6 and too narrow in 20. It lay from 0.19 eV below to 0.78 eV above the 14 measured optical gaps, which excitons can lower, and differed from them by 7% in the median. Spin–orbit coupling was included in those tests."}, "notes": ["Whether the gap is direct is left open, since the calculated cell is nearly 8 copies of a smaller one, whose bands it folds together.", "For the gap with spin–orbit coupling, each band edge is moved as the coupling moves it in r²SCAN."], "caution": "The crystal's structure or ground state is in some doubt; see the notes after the results.", "structure": {"cell": {"a": 10.808}, "sites": [["Cu", "24f", 0.2515, 0, 0], ["Sn", "4c", 0.25, 0.25, 0.25], ["W", "4a", 0, 0, 0], ["S", "16e", 0.3803, 0.3803, 0.3803], ["S", "16e", 0.8795, 0.8795, 0.8795]], "relaxed_in": "r²SCAN", "starting_structure": "a calculated one from the Materials Cloud three-dimensional crystals database, as copied in the data set Massive Atomic Diversity"}, "values": {"band_gap_eV": 1.56, "gap_type": null, "least_direct_gap_eV": null, "numerical_error_eV": 0.26, "quasiparticle_weight_at_valence_top": 0.7, "quasiparticle_weight_at_conduction_bottom": 0.75, "gap_between_the_same_states_in_r²SCAN_eV": 0.77, "gap_between_the_same_states_with_bare_exchange_eV": 8.8, "band_gap_with_spin_orbit_eV": 1.53}, "ground_state": {"method": "r²SCAN", "program": "dft", "energy_above_hull_meV_per_atom": 0, "band_gap_eV": 0.77, "band_gap_with_spin_orbit_eV": 0.74, "magnetic_order": "none"}, "notes_on_the_results": {"notes": ["On 27 k-points, with the screening and the empty bands cut off at 100 eV, G₀W₀'s gap is an unconverged 1.17 eV between the final edge states. Extrapolating the mesh, from 16 and 27 points, changes that by +0.07 eV. The DFT code's own correction for the incomplete basis, taken from two further runs on that finer mesh, one without it and one with it and with the program's own choice of bands and screening cutoff, changes it by +0.32 eV. The numerical error is about ±0.26 eV, mostly from the basis. The basis's share of that error isn't measured for this crystal, but is taken as 40% of the correction, and at least 0.25 eV.", "The compact d levels of Cu converge very slowly with the basis in GW, so where they form a band edge, the gap rests on the DFT code's correction for that basis, and may be off by a few tenths of an eV.", "As is usual, this G₀W₀ takes only the self-energy's diagonal, and linearises the quasiparticle equation. The weights Z are from the runs without the basis correction.", "The DFT code gives the quasiparticle levels and their correction for the basis, and our own scripts extrapolate them in k-points and interpolate them onto a denser mesh of k-points.", "The remaining notes are on the crystal's structure and ground state.", "Learned potentials relaxed some other structures of this formula and put them higher, and DFT didn't calculate them, so one may still be lower."]}, "run_times": {"this_property": ["G₀W₀@r²SCAN quasiparticle energies with their ground state (16 atoms, 16 k-points, 812 bands, 100 eV screening cutoff): 64 s on 4 vCPUs (Intel Xeon).", "G₀W₀@r²SCAN quasiparticle energies with their ground state (16 atoms, 3×3×3 k-mesh, 812 bands, 100 eV screening cutoff): 40 s on 16 vCPUs (Intel Xeon).", "r²SCAN single point with band energies (16 atoms, 4×4×4 k-mesh, bands at 4 k-points): 21 s on 4 vCPUs (Intel Xeon).", "G₀W₀@r²SCAN quasiparticle energies without the basis correction, with their ground state (16 atoms, 3×3×3 k-mesh, 812 bands, 100 eV screening cutoff): 81 s on 4 vCPUs (Intel Xeon).", "G₀W₀@r²SCAN quasiparticle energies with the basis correction, with their ground state (16 atoms, 3×3×3 k-mesh, 514 bands, 100 eV screening cutoff): 75 s on 4 vCPUs (Intel Xeon).", "r²SCAN+SOC single point with band energies (16 atoms, 4×4×4 k-mesh, with a search for the band edges over many further k-points): 13 s on 16 vCPUs (Intel Xeon).", "Together these used 30 vCPU-minutes."]}}